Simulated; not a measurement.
{"formula": "CuScHfS4", "space_group": "Imma", "property": "point defect", "of": {"defect": "N on S's site", "site": ["S", "8h", 0, 0.0076, 0.2493]}, "method": {"name": "DD-RSH-CAM supercell at one k-point, with the atoms held where r²SCAN left them after a search in PBEsol, and corrected for its size", "program": "VASP 6.6.1, with our DFT code for the band gap and the permittivities, and pydefect 0.10.1 for the correction", "known_error": "Four deep acceptors' levels were 0.4 to 1.2 eV deeper than measured."}, "notes": ["Only the nearest neighbours are listed, so longer bonds may be left out.", "A shallow level's depth isn't the hybrid's own, since the model takes its mass and permittivity from the study in r²SCAN.", "The remaining notes are on the crystal's structure and ground state.", "r²SCAN puts Cu's and Ag's filled d levels too high, so such a compound's gap is typically 0.6 to 1.1 eV too narrow, and can close."], "caution": "Some of these results are doubtful; see the notes after them.", "structure": {"cell": {"a": 7.343, "b": 7.343, "c": 10.401}, "sites": [["Cu", "4e", 0, 0.25, 0.6202], ["Sc", "4a", 0, 0, 0], ["Hf", "4c", 0.25, 0.25, 0.25], ["S", "8h", 0, 0.0076, 0.2493], ["S", "8i", 0.2442, 0.25, 0.0066]], "relaxed_in": "r²SCAN", "starting_structure": "a calculated one from the Alexandria database"}, "values": {"host_band_gap_eV": 1.2, "stable_charges": [0, -1], "transition_levels": [{"charges": "0/-1", "above_valence_band_eV": 0.01, "below_conduction_band_eV": 1.18, "kind": "shallow acceptor"}]}, "ground_state": {"method": "r²SCAN", "program": "our DFT code", "energy_above_hull_meV_per_atom": 0, "magnetic_order": "none"}, "notes_on_the_results": {"notes": ["Those differ slightly, which adds to the error of any difference between the runs, and can by itself fail a check.", "Charges from +1 to −1 were calculated, in a supercell of 56 atoms whose images lie 10.4 Å apart. There, at one mean-value k-point, away from Γ, VASP relaxed eleven defect structures with PBEsol, and then, with r²SCAN, the best at each charge that the defect held. A relaxation stops, often at its first step in the second functional, once it is predicted to gain under 4 meV more in the first or 8 meV in the second, and that gain is counted. One that runs out of steps may have up to 50 meV left. The size correction (after Kumagai and Oba) uses a static permittivity of 18 to 27 by axis, from our DFT code's perturbation theory with r²SCAN. That functional gives this crystal a direct gap of only 0.18 eV, so the permittivity is a rough one, from a coarse k-mesh that avoids the points of high symmetry. Of two sites it is on the one that is lowest at a charge of −1, by 0.22 eV in PBEsol. Its other charges were started only there, and on another site its levels may differ.", "VASP then ran DD-RSH-CAM on two of the defect's structures and on the perfect cell, with the atoms held. Those are the states that were stable in r²SCAN or might become so, and the hybrid hasn't tested any other charge. The valence-band top is the perfect cell's highest level, moved by r²SCAN's step from its k-point to the true top, and the gap of 1.2 eV is DD-RSH-CAM's by our DFT code. These values leave out spin–orbit coupling, which hardly changes the ground state's gap. DD-RSH-CAM's share of exact exchange falls from 100% at short range to 10% at long range, which is the inverse of the crystal's electronic permittivity, and is half way between at 0.4 Å. Where a band edge is made of d levels whose shell isn't full, DD-RSH-CAM's gap can be far too wide: by 1 to 3 eV in the monoxides from MnO to NiO (Liu et al., 2020, J. Phys.: Condens. Matter 32, 015502). In our tests it is 0.7 eV too wide in TiO₂, whose shell is empty, and in LiCoO₂, whose cobalt has no moment, it is 6.5 eV where HSE06 gives 4.2. In our tests DD-RSH-CAM gives Cu₂O its measured gap, but makes those of CuCl, CuBr and CuI 0.5 to 0.8 eV too wide.", "As the Fermi level rises through the gap, the defect's charge goes from 0 to −1. (0/−1) is shallow: no deeper state of its hole was found, and a hydrogen-like model with a calculated band mass of 0.47 free-electron masses binds it by roughly 0.014 eV. No positive state was found to be stable in the gap.", "Counting from the valence-band top, the study from r²SCAN's energies, in HSE06's gap of 0.9 eV, has (0/−1) shallow, about 0.014 eV from the valence-band top by a hydrogen-like model.", "At a charge of −1, it has 2 Hf at 2.00 Å and 1 Sc at 2.10 Å, where S had 1 Cu at 2.33 Å, 2 Hf at 2.56 Å and 1 Sc at 2.59 Å (of which 1 Cu is now 3.56 Å away), and lies 0.6 Å off the site.", "In DD-RSH-CAM some of the charge is in a band at a charge of 0, so that state is left out.", "These further numbers aren't settled. A state at a charge of 0 isn't counted, since some of the charge is in a band. If it is counted, then by DD-RSH-CAM's own states, at 0 and −1, (0/−1) lies 0.11 eV above the valence-band top. The energy of so spread a hole depends on the cell. At its one k-point, the perfect crystal's highest filled level lies 0.20 eV below the valence-band top, and the hole gains up to 0.17 eV by exchange with itself."]}, "run_times": {"this_property": ["Our DFT code, r²SCAN DFPT permittivity and Born charges with their ground state (14 atoms, 5×5×5 k-mesh, 9×9×9 k-mesh for the density and further k-points of its own for the field's response): 3.2 min on 16 vCPUs (Intel Xeon).", "Our DFT code, RPA@r²SCAN dielectric matrix at one q-point with its ground state (14 atoms, 4 k-points, 1,170 empty bands, 150 eV screening cutoff): 77 s on 16 vCPUs (Intel Xeon).", "Our DFT code, DD-RSH-CAM single point (14 atoms, 4×4×4 k-mesh): 3.1 min on 16 vCPUs (Intel Xeon).", "Our DFT code, r²SCAN single point (14 atoms, 3×3×3 k-mesh): 8 s on 4 vCPUs (Intel Xeon).", "Our DFT code, HSE06 single point, 2 runs (14 atoms, 4×4×4 k-mesh): 56 to 70 s each on 16 vCPUs (Intel Xeon).", "Our DFT code, HSE06 single point with band energies (14 atoms, 4×4×4 k-mesh, bands at 4 k-points): 2.4 min on 16 vCPUs (Intel Xeon).", "Our DFT code, r²SCAN single point with band energies (14 atoms, 4×4×4 k-mesh, bands at 4 k-points): 14 s on 4 vCPUs (Intel Xeon).", "Our DFT code, r²SCAN DFPT permittivity and Born charges with their ground state (14 atoms, 3×3×3 k-mesh): 2.5 min on 16 vCPUs (Intel Xeon).", "Our DFT code, r²SCAN DFPT Γ-point phonons with their ground state (14 atoms, 3×3×3 k-mesh): 11 min on 16 vCPUs (Intel Xeon).", "pydefect, finite-size charge corrections, 11 runs: 1 to 2 s each on 4 vCPUs (AMD EPYC), summing to 17 s.", "Its runs, timed or not, include those on the perfect crystal, and the semilocal search for the defect's structures."]}}